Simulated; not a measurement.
{"formula": "CeHSe", "space_group": "P6_3/mmc", "property": "electronic permittivity and Born charges", "method": {"name": "HSE06 perturbation theory, with the ions held, on the structure from r²SCAN, in its magnetic order and averaged over that order's domains", "program": "dft", "known_error": "In our tests of HSE06 on 15 magnetic insulators, beside four in which it gave no value or didn't finish, the electronic permittivity was typically 6% from the measured one, and no crystal's mean error was much over 10%, except in two compounds of Eu, whose values were 20 and 51% too high."}, "notes": ["The indices and the reflectance, at normal incidence, hold well below the gap and above the vibrations, and the polarisability is by Clausius and Mossotti's relation. A single permittivity is a mean over directions, and the single index and the reflectance follow from the mean electronic permittivity. The principal indices are listed lowest first, and the birefringence is their spread.", "Tensors have x along a and y in the plane of a and b, and a Born tensor is that of the atom at its site's listed position, with a row for each direction of the field.", "The structure's stability wasn't tested in HSE06.", "The remaining notes are on the crystal's structure and ground state.", "r²SCAN leaves the 4f electron of trivalent Ce at the Fermi level, which can make an insulator a metal. A partly filled 4f shell has several states in r²SCAN, and a calculation can end in one that is up to 0.1 eV per atom above the lowest.", "Beside the open 4f shell of trivalent Ce, Eu or Yb, the gap in r²SCAN usually opens at the 4f levels, and was 4 to 8 times too narrow in our tests on five oxides.", "r²SCAN can choose the wrong magnetic order, or give one to a crystal that really has none."], "caution": "Some of these results are doubtful; see the notes after them.", "structure": {"cell": {"a": 4.06, "c": 8.002}, "sites": [["Ce", "2c", "1/3", "2/3", 0.25], ["H", "2d", "1/3", "2/3", 0.75], ["Se", "2a", 0, 0, 0]], "relaxed_in": "r²SCAN", "starting_structure": "a calculated one from the Materials Project"}, "values": {"electronic_permittivity": 7.38, "refractive_index": 2.72, "principal_refractive_indices": [2.709, 2.72, 2.72], "birefringence": 0.012, "reflectance_below_the_gap": 0.213, "electronic_polarisability_Å3_per_formula_unit": 9.27, "electronic_permittivity_tensor": [[7.4, 0, 0], [0, 7.4, 0], [0, 0, 7.34]], "born_charges_e": [{"site": "Ce", "mean": 3.64, "tensor": [[3.67, 0, 0], [0, 3.67, 0], [0, 0, 3.57]]}, {"site": "H", "mean": -1.2, "tensor": [[-1.46, 0, 0], [0, -1.46, 0], [0, 0, -0.68]]}, {"site": "Se", "mean": -2.44, "tensor": [[-2.21, 0, 0], [0, -2.21, 0], [0, 0, -2.88]]}]}, "ground_state": {"method": "r²SCAN", "program": "dft", "energy_above_hull_meV_per_atom": 0, "magnetic_order": "ferromagnetic", "kind_of_order_is_decided_in_this_method": false}, "notes_on_the_results": {"notes": ["The field's k-mesh was a little too coarse. So HSE06's response is corrected by half of the change that PBEsol+U shows from that mesh to a converged one, since HSE06's electronic permittivity changed by about that share in our tests. Uncorrected, the mean electronic permittivity is 7.33.", "Where the gap without exact exchange is narrow or closed, as it is here, HSE06's electronic permittivity can be far off.", "The remaining notes are on the crystal's structure and ground state.", "The magnetic order is undecided, since the lowest states are too close to rank with confidence.", "The gap depends on the order: in r²SCAN and on the same k-points, another state, with opposed spins and no net moment, has a gap that is 0.22 eV wider.", "A distortion to a lower symmetry strains the crystal by up to 0.4% and shifts atoms by up to 0.02 Å, which is averaged out in the structure that is given."]}, "run_times": {"this_property": ["HSE06 single point (6 atoms, 81 k-points, spin-polarised): 93 s on 16 vCPUs (AMD EPYC).", "HSE06 DFPT permittivity and Born charges with their ground state (6 atoms, 81 k-points, spin-polarised): 1.8 h on 32 vCPUs (AMD EPYC).", "PBEsol+U single point, 5 runs (spin-polarised): from 30 s (6 atoms, 405 k-points) to 96 s (24 atoms, 24 k-points) on 4 vCPUs (AMD EPYC), summing to 5.1 min.", "PBEsol+U single point, 2 runs (24 atoms, spin-polarised): 59 s (96 k-points) and 2.1 min (24 k-points) on 16 vCPUs (AMD EPYC).", "PBEsol+U search for the lowest filling of the orbitals, 2 runs (24 atoms, 8 k-points, spin-polarised, light settings): 29 to 89 s each on 4 vCPUs (AMD EPYC).", "PBEsol+U single point with band energies, 2 runs (6 atoms, 405 k-points, spin-polarised): 27 s (bands at 12 k-points) and 46 s (bands at 114 k-points) on 4 vCPUs (AMD EPYC).", "PBEsol+U DFPT permittivity and Born charges with their ground state (6 atoms, 81 k-points, spin-polarised): 1.9 min on 4 vCPUs (AMD EPYC).", "PBEsol+U DFPT permittivity and Born charges with their ground state (6 atoms, 144 k-points, 1,152-point k-mesh for the field's response in a reduced basis, 2,304-point k-mesh for the sum of the electric susceptibility, spin-polarised): 4.4 min on 16 vCPUs (AMD EPYC).", "Together these used 61 vCPU-hours."]}}